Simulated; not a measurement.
{"formula": "Mg2AuSn", "space_group": "P4/mmm", "property": "relaxed structure and formation energy", "method": {"name": "r²SCAN", "program": "dft", "known_error": "On alloys and other crystals with few anions or none in our tests, it missed measured formation enthalpies by 0.05 eV per atom and volumes by 1.5% on average. Its competing phases and elements may have used any of our builds. Put on one zero, their energies agreed within 0.13 meV per atom in nine of ten, but about one magnetic run in fifty ended in another state."}, "notes": ["A learned potential took the relaxation's first steps, and DFT finished it. No distortion of lower symmetry was looked for, except any that an order of spins or orbitals brings, so the crystal may be unstable against one.", "The values with spin–orbit coupling rest on a further run, with no atom moved. All the others leave it out.", "The hull is built from a list of measured and predicted phases of these elements, in the same method. Most of those were relaxed by a learned potential and then loosely by DFT, which in a few left the potential's cell as it was.", "In our tests the cohesive energies of 22 transition metals missed by 0.4 eV per atom on average, and a compound carries its elements' errors in proportion.", "The states at the Fermi level are averaged over about 0.1 eV.", "The formation energy is relative to hcp Mg, fcc Au and grey Sn.", "Our list of phases has no other structure of this formula, so none was compared.", "r²SCAN puts grey tin, the reference for Sn, about 0.1 eV per atom too far below white tin, the metal (against the real difference in Mehl et al., arXiv:2010.07168). So a metal's formation energy can be about 0.1 eV too high for each Sn atom, as our fit to measured intermetallics also finds, with a wide scatter. That changes its energy above the hull only where elemental Sn is a competing phase."], "structure": {"cell": {"a": 3.274, "c": 7.695}, "sites": [["Mg", "2g", 0, 0, 0.2077], ["Au", "1c", 0.5, 0.5, 0], ["Sn", "1d", 0.5, 0.5, 0.5]], "relaxed_in": "r²SCAN", "before_relaxation": {"source": "a calculated one from the Alexandria database", "space_group": "P4/mmm", "cell": {"a": 3.378, "c": 7.376}, "sites": [["Mg", "2g", 0, 0, 0.2094], ["Au", "1c", 0.5, 0.5, 0], ["Sn", "1d", 0.5, 0.5, 0.5]]}}, "values": {"formation_energy_eV_per_atom": -0.344, "energy_above_hull_meV_per_atom": 86, "cohesive_energy_eV_per_atom": 2.87, "band_gap_eV": 0.0, "states_at_fermi_level_per_eV_per_atom": 0.32, "unenhanced_sommerfeld_coefficient_mJ_per_K2_per_mol_of_atoms": 0.74, "density_g_per_cm3": 7.34, "volume_Å3_per_atom": 20.62, "magnetic_order": "none", "formation_energy_with_spin_orbit_eV_per_atom": -0.35, "band_gap_with_spin_orbit_eV": 0.0, "states_at_fermi_level_with_spin_orbit_per_eV_per_atom": 0.31, "dimensions_of_bonding": 3, "is_polar": false, "nearest_neighbours_Å": {"Mg–Au": 2.81, "Mg–Sn": 3.23}, "neighbours": {"Mg": "4 Au at 2.81 Å, 5 Mg (1 at 3.20 and 4 at 3.27 Å) and 4 Sn at 3.23 Å", "Au": "8 Mg at 2.81 Å and 4 Au at 3.27 Å [distorted cuboctahedron]", "Sn": "8 Mg at 3.23 Å and 4 Sn at 3.27 Å [cuboctahedron]"}, "shortest_distances_of_other_pairs_Å": {"Au–Sn": 3.85}, "lowest_mixture_of_other_formulas": [{"formula": "MgAuSn", "space_group": "F-43m", "share_of_atoms": 0.469, "formation_energy_eV_per_atom": -0.473, "structure_is_from": "the Materials Project"}, {"formula": "Mg2Sn", "space_group": "Fm-3m", "share_of_atoms": 0.281, "formation_energy_eV_per_atom": -0.26, "structure_is_from": "the Materials Project"}, {"formula": "Mg5Au3", "space_group": "I4/mcm", "share_of_atoms": 0.25, "formation_energy_eV_per_atom": -0.542, "structure_is_from": "Alexandria"}], "energy_above_that_mixture_meV_per_atom": 86}, "notes_on_the_results": {"notes": ["No lower state came from starting with parallel or opposed spins."]}, "run_times": {"relaxation_and_ground_state": ["The learned potential PET-MAD, first guess at the structure, which DFT may not use (4 atoms): 15 s on 4 vCPUs (Intel Xeon).", "r²SCAN single point, 10 runs: from 6 s (4 atoms, 384 k-points, light settings) to 16 s (8 atoms, 256 k-points, spin-polarised, light settings) on 4 vCPUs (AMD EPYC), summing to 97 s.", "r²SCAN relaxation (4 atoms, 486 k-points, 8 steps): 17 s on 4 vCPUs (AMD EPYC).", "r²SCAN relaxation (4 atoms, 2,400 k-points, 11 steps): 21 s on 16 vCPUs (AMD EPYC).", "r²SCAN single point with band energies (4 atoms, 576 k-points, bands at 228 k-points): 14 s on 4 vCPUs (AMD EPYC).", "r²SCAN single point with density of states (4 atoms, 2,000 k-points): 17 s on 4 vCPUs (AMD EPYC).", "r²SCAN+SOC single point with density of states (4 atoms, 2,000 k-points): 20 s on 16 vCPUs (AMD EPYC).", "Together these used 22 vCPU-minutes."]}}